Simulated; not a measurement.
{"formula": "CaMoO3", "space_group": "C2/c", "property": "altermagnetism and spin splitting", "method": {"name": "r²SCAN+U (U = 2.7 eV on Mo)", "program": "dft", "known_error": "Its classing of a given order agreed with a second analysis for all 137 antiferromagnets in our tests, so it is as sure as the calculated order and structure."}, "notes": ["These values belong to the calculated collinear order, which may well not be the real one, and another order would have others.", "The remaining notes are on the crystal's structure and ground state.", "The gap in r²SCAN+U may be too narrow, but a U on Mo or W can also open a gap in a crystal that is really a metal.", "r²SCAN+U can choose the wrong magnetic order, or give one to a crystal that really has none."], "caution": "The crystal's structure or ground state is in some doubt; see the notes after the results.", "structure": {"cell": {"a": 9.697, "b": 5.569, "c": 9.579, "beta": 109.68}, "sites": [["Ca", "8f", 0.1344, 0.2243, 0.6333], ["Mo", "4c", 0.25, 0.25, 0], ["Mo", "4e", 0, 0.2577, 0.25], ["O", "8f", 0.076, 0.2369, 0.0687], ["O", "8f", 0.1538, 0.4792, 0.8507], ["O", "8f", 0.1641, 0.0117, 0.3524]], "relaxed_in": "r²SCAN+U (U = 2.7 eV on Mo)", "starting_structure": "a calculated one from the Alexandria database"}, "values": {"is_altermagnet": false, "largest_spin_moment_within_a_sphere_μB": 1.56, "best_other_order_less_best_altermagnet_meV_per_magnetic_atom": -24}, "ground_state": {"method": "r²SCAN+U", "program": "dft", "energy_above_hull_meV_per_atom": 31, "magnetic_order": "antiferromagnetic"}, "notes_on_the_results": {"notes": ["In the calculated order, spins are parallel out to 3.90 Å, and opposed in half of the Mo1–Mo2 pairs at 3.94 Å and in all at 3.96 Å. An element's sites are numbered as they come in the structure. The real crystal's pattern can be another.", "It isn't an altermagnet, since a translation takes one spin's atoms to the other's, which makes the two spins' bands the same at every k-point. Of the orders that were searched, the best altermagnet lies 24 meV per Mo higher. That compares the best order of each sort on the structure and k-points of the search's rougher runs, and so leaves out what each gains by relaxing. The two oppose about the same shares of the near pairs of spins, so a list of orders by those shares may show them as one.", "The remaining notes are on the crystal's structure and ground state.", "Started from a learned potential's guess instead, DFT relaxes the crystal into another form, with space group C2/c and 12.14 Å³ per atom, which is 4 meV per atom lower.", "The crystal lies 31 meV per atom above another structure of this formula, one from the Materials Project in space group P2_1/c.", "In its magnetic order, a distortion shifts atoms by up to 0.02 Å, which is averaged out in the structure that is given."]}}